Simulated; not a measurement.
{"formula": "Gd4TiO4Se4", "space_group": "C2/m", "property": "effective masses", "method": {"name": "r²SCAN without spin–orbit coupling or phonons, as the bare bands' conductivity masses, averaged over each edge's carriers at 300 K", "program": "The DFT code and BoltzTraP2 26.3.1", "known_error": "We have no test on magnets, whose masses depend strongly on the functional."}, "notes": ["A carrier's mass is the harmonic mean over directions.", "The distance to the next band is the least at one k-point, among the states within 0.1 eV of the edge.", "Spin–orbit coupling on its heavy atoms can change the masses markedly.", "The moments are held in their order, which a real crystal may have lost at 300 K. Another order, even of nearly the same energy, can halve or double a heavy mass.", "The remaining notes are on the crystal's structure and ground state.", "r²SCAN can choose the wrong magnetic order, or give one to a crystal that really has none."], "caution": "Some of these results are doubtful; see the notes after them.", "structure": {"cell": {"a": 15.881, "b": 3.761, "c": 9.699, "beta": 117.85}, "sites": [["Gd", "4i", 0.2233, 0, 0.3258], ["Gd", "4i", 0.475, 0, 0.6689], ["Ti", "2a", 0, 0, 0], ["O", "4i", 0.0517, 0, 0.2204], ["O", "4i", 0.3172, 0, 0.5901], ["Se", "4i", 0.116, 0, 0.6322], ["Se", "4i", 0.3793, 0, 0.984]], "relaxed_in": "r²SCAN", "starting_structure": "a measured one from the Crystallography Open Database"}, "values": {"electron_mass_mₑ": 0.66, "electron_masses_by_direction_mₑ": {"along b": 0.24, "at 10° from the normal to the bc plane": 3.1, "at 10° from c": 25}, "electron_density_of_states_mass_mₑ": 1.7, "effective_density_of_conduction_states_at_300_K_per_cm3": 5.5e+19, "distance_to_the_next_conduction_band_of_its_spin_eV": 0.8, "hole_mass_mₑ": 1.1, "hole_masses_by_direction_mₑ": {"along b": 0.77, "at 5° from the normal to the bc plane": 0.86, "at 5° from c": 4.6}, "hole_density_of_states_mass_mₑ": 3.8, "effective_density_of_valence_states_at_300_K_per_cm3": 1.9e+20, "distance_to_the_next_valence_band_of_its_spin_eV": 0.01}, "ground_state": {"method": "r²SCAN", "program": "dft", "energy_above_hull_meV_per_atom": 0, "magnetic_order": "antiferromagnetic", "kind_of_order_is_decided_in_this_method": false}, "notes_on_the_results": {"notes": ["The gap of these bands, 0.73 eV, is well under HSE06's, 1.31, so a light band's mass is probably too light.", "The magnetic cell is twice as large as the crystal's primitive cell. That folds the bands, so the next band can be the same one, brought from another wavevector.", "The interpolation failed our checks on a uniform k-mesh of 120 points, so these masses are from one of 280, with any finer points near the band edges.", "The remaining notes are on the crystal's structure and ground state.", "The magnetic order is undecided, since the lowest states are too close to rank with confidence.", "At its size, the gap in r²SCAN is typically 20 to 40% too narrow, by our tests, and can be under half the real one."]}, "run_times": {"this_property": ["r²SCAN single point with band energies, 21 runs (26 atoms, 96 k-points, spin-polarised): from 68 s (bands at 1 k-point) to 4.2 min (bands at 154 k-points) on 16 vCPUs (AMD EPYC), summing to 53 min.", "BoltzTraP2, band interpolation and Boltzmann transport (26 atoms, 12 bands, 595 irreducible k-points): 7 s on 4 vCPUs (Intel Xeon).", "BoltzTraP2, band interpolation and Boltzmann transport (26 atoms, 12 bands, 1,805 irreducible k-points): 2.4 min on 32 vCPUs (Intel Xeon).", "Together these used 15 vCPU-hours."]}}